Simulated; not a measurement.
{"subject": "Diffusion of one Zr adatom on bare Ge(100), with buckled dimers (p(2×2))", "series": ["Adatoms on bare Ge(100), with buckled dimers (p(2×2)), in which the adatom changes", "Zr adatoms on bare faces of compounds and semiconductors, in which the substrate changes"], "substrate": "The cell has Ge₅₆H₁₆ and one adatom, in 11.31 × 11.31 Å at 90°, and is 25.2 Å high. The slab was cut from the bulk crystal, with 7 atomic layers and an H-capped back. The lowest 2 layers and their H are held. Its lattice constants are r²SCAN+rVV10's. The p(2×2) buckling stands in for the real face's closely related c(4×2). The clean slab was relaxed in each semilocal method, also from one random shake, after which it distorted by up to 0.13 Å in PBEsol (which lowers the cell by 0.02 eV). Each method keeps its own lowest structure, and the others' began from r²SCAN+rVV10's.", "method": {"r²SCAN+rVV10": "Plane-wave PAW in the DFT code, with a cutoff of 510 eV (the middle of a smooth one), 2 × 2 k-points shifted off Γ, Gaussian smearing of 0.01 eV extrapolated to zero, and a dipole correction. Spin is collinear, with a free moment. Each site and saddle is converged to 0.03 eV/Å on DFT's own forces, and each saddle's DFT curvature along its path is negative or nearly zero, unless a doubt says otherwise. Forces had an SCF tolerance of 1e-6 eV an atom, which is looser than the default. Each energy had the default, and the program's search for lower electronic states.", "rev-vdW-DF2": "Converged in the same way in the same cell, with a cutoff of 510 eV. Its points began at r²SCAN+rVV10's, and it had no search of its own for other sites or paths.", "PBEsol": "Converged in the same way in the same cell, with a cutoff of 510 eV. Its points began at r²SCAN+rVV10's, and it had no search of its own for other sites or paths.", "HSE06+D3(BJ)": "Single points on r²SCAN+rVV10's structures, at 510 eV, with the search for lower electronic states. D3 has its published weights, under which its coefficients can jump along a path, so the barriers are HSE06's without it. Only each route's highest saddle was repeated.", "search": "The learned potential PET-MAD-S v1.6.0, corrected to this case's 360 r²SCAN+rVV10 points, proposed the structures. From 19 unlike places it found 39 sites and traced 207 paths between sites. Exchange with the surface's atoms isn't covered. Every energy here is DFT's, but which sites a saddle joins, and the stability of each point in other directions, rest on that corrected potential. Its last rounds also let routes stop at minima beneath the surface that lie above the lowest site, and those then count among its sites.", "left_out": "The energies have no zero-point or thermal part, and no spin–orbit coupling. The cell is neutral, and the surface has no defects but those named."}, "known_errors": ["Against 87 measured barriers on flat faces, mostly of metals, r²SCAN+rVV10's median error is 26% (0.08 eV), more often too high than too low, which misses our mark of 20%. Between cases that share an adatom or a substrate and differ by over 0.1 eV, it has the right order in 169 of 186 pairs, with a mean error of 47% of the mean difference. The measurements have errors too, and those of different laboratories sometimes differ severalfold. Only 9 of them aren't on metals (Ge(001), Si(001), TiO2(110), graphene), and there the median error is 31% (0.09 eV), or 26% in PBEsol.", "Against 26 measured adsorption energies of metal atoms, nearly all on metals, r²SCAN+rVV10's median error is 26% (0.53 eV; always guessing the measured median gives 15%), and it binds too strongly in 21. That misses our mark of 10%.", "A harder search from other starts, begun on another potential, was made for 19 random cases of this sort (4 slower ones, on the less symmetric faces above all, had not ended, and may do worse). It changed 1 of 18 barriers by over 0.03 eV (+0.12 eV), and 3 more had a value in only one of the searches. Rearranged structures are only met by chance, and it met one over 0.1 eV below the usual search's lowest in 4 of those cases. In one its lowest site was 0.1 eV (3%) lower.", "Thicker or wider slabs of this sort weren't tried with an adatom."], "meanings": "An adsorption energy is from the clean slab and the free atom, and is negative where the atom binds. A barrier for hopping is the highest saddle on the lowest route that was found from the adatom's lowest site to a copy of it, less that site's energy. A structure counts as rearranged, and not as a site, if an atom of the slab has left its place, or if the adatom lies over 2 Å below where it would touch the slab from above (by covalent radii).", "doubts": ["Some of these results are doubtful; see the notes after them."], "energies_eV": {"barrier for hopping, in any other direction": {"r²SCAN+rVV10": 1.973, "rev-vdW-DF2": 2.05, "PBEsol": 2.196, "HSE06": 1.97}, "adsorption energy": {"r²SCAN+rVV10": -6.162, "rev-vdW-DF2": -6.309, "PBEsol": -6.818, "HSE06+D3(BJ)": -6.219}, "adsorption energy in the rearranged structure": {"r²SCAN+rVV10": -6.179}}, "not_found": ["rev-vdW-DF2 lacks a value where it didn't converge on such a point near the leading method's.", "PBEsol lacks a value where it didn't converge on such a point near the leading method's.", "The barrier for hopping in the easiest direction isn't given in r²SCAN+rVV10, as the search probably missed a lower route.", "The barrier for hopping in the easiest direction isn't given in HSE06, as the search probably missed a lower route."], "agreement_between_methods": ["The adsorption energy spans 0.656 eV among these 4 methods, or 10% of their mean size.", "They agree on the sign of each energy that more than one of them gives."], "routes_in_r²SCAN+rVV10": {"barrier for hopping, in any other direction": "The route runs across the dimer rows. On the corrected potential the route has 10 moves, of 0.4, 3.4, 0.3, 0.1, 0.2, 0.2, 0.1, 0.3, 3.4 and 0.4 Å, and advances by (-5.7, 5.6) Å. A move of under 0.3 Å is the surface's own rearrangement, such as a dimer's flip."}, "sites_and_saddles_in_r²SCAN+rVV10": {"lowest site": {"nearest_neighbours_A": "2 Ge at 2.59, 2 Ge at 2.61, 2 Ge at 2.86", "height_over_the_clean_slab's_outermost_atom_A": 0.45, "most_displaced_atom_of_the_slab": "Ge, by 0.73 Å", "adatom's_Bader_charge_e": 1.47, "adatom's_Hirshfeld_moment_muB": 0.0, "highest_filled_and_lowest_empty_level_at_the_sampled_k_points_from_the_vacuum_eV": {"r²SCAN+rVV10": [-4.65, -4.02], "HSE06+D3(BJ)": [-4.76, -3.81]}, "atoms_around_the_adatom_A": "Zr 0.00 0.00 0.00; Ge 2.45 0.47 -0.69; Ge -2.45 -0.47 -0.69; Ge -0.45 -2.48 -0.69; Ge 0.45 2.48 -0.69; Ge 1.30 -1.30 -2.19; Ge -1.30 1.31 -2.19; Ge 0.00 0.00 -3.76"}, "saddle of the hop in the easiest direction, whose barrier isn't given": {"place": "beneath the surface", "nearest_neighbours_A": "1 Ge at 2.63, 1 Ge at 2.66, 1 Ge at 2.75, 1 Ge at 2.77, 1 Ge at 2.81, 1 Ge at 3.01", "height_over_the_clean_slab's_outermost_atom_A": -0.73, "most_displaced_atom_of_the_slab": "Ge, by 1.66 Å, with its neighbours 1 Ge at 2.44, 1 Ge at 2.50, 1 Zr at 2.77 Å", "adatom's_Bader_charge_e": 1.46, "adatom's_Hirshfeld_moment_muB": 0.0, "highest_filled_and_lowest_empty_level_at_the_sampled_k_points_from_the_vacuum_eV": {"r²SCAN+rVV10": [-4.96, -4.46], "HSE06+D3(BJ)": [-5.07, -4.24]}, "adatom's_rough_share_of_the_motion_along_the_path": 0.9, "atoms_around_the_adatom_A": "Zr 0.00 0.00 0.00; Ge 2.36 -0.69 -0.95; Ge 1.16 -2.29 0.70; Ge 0.94 0.99 -2.39; Ge -2.42 0.81 1.06; Ge -1.37 2.42 -0.44; Ge 1.08 2.79 -0.34; Ge 2.91 1.23 0.69; Ge -0.69 -3.20 -0.76; Ge -2.00 -1.76 -2.32; Ge -3.51 -0.46 -0.80; Ge -0.65 -0.34 -3.79"}, "saddle of the hop in another direction": {"energy_over_the_lowest_site_eV": 1.973, "nearest_neighbours_A": "1 Ge at 2.57, 1 Ge at 2.64, 1 Ge at 2.82", "height_over_the_clean_slab's_outermost_atom_A": 1.14, "most_displaced_atom_of_the_slab": "Ge, by 0.62 Å", "adatom's_Bader_charge_e": 1.03, "adatom's_Hirshfeld_moment_muB": 1.55, "cell's_moment_muB": 2.0, "highest_filled_and_lowest_empty_level_at_the_sampled_k_points_from_the_vacuum_eV": {"r²SCAN+rVV10": [-4.16, -3.85], "HSE06+D3(BJ)": [-4.22, -3.67]}, "adatom's_rough_share_of_the_motion_along_the_path": 0.78, "atoms_around_the_adatom_A": "Zr 0.00 0.00 0.00; Ge -1.77 -1.14 -1.47; Ge 1.15 1.91 -1.42; Ge 0.13 -0.03 -2.81; Ge -3.49 0.85 -1.07; Ge -0.61 3.55 -2.00"}, "other site 1": {"energy_over_the_lowest_site_eV": 0.018, "nearest_neighbours_A": "2 Ge at 2.59, 1 Ge at 2.60, 1 Ge at 2.61, 2 Ge at 2.67", "height_over_the_clean_slab's_outermost_atom_A": 0.07, "most_displaced_atom_of_the_slab": "Ge, by 0.94 Å, with its neighbours 2 Ge at 2.52, 1 Ge at 2.53 Å", "adatom's_Bader_charge_e": 1.45, "adatom's_Hirshfeld_moment_muB": 0.0, "highest_filled_and_lowest_empty_level_at_the_sampled_k_points_from_the_vacuum_eV": {"r²SCAN+rVV10": [-4.91, -4.33]}, "atoms_around_the_adatom_A": "Zr 0.00 0.00 0.00; Ge -0.51 -2.53 -0.22; Ge 0.51 2.53 -0.22; Ge 2.55 0.49 -0.25; Ge -2.55 -0.49 -0.25; Ge -1.41 1.39 -1.78; Ge 1.41 -1.39 -1.78; Ge 0.00 0.00 -3.24"}, "other site 2": {"energy_over_the_lowest_site_eV": 0.083, "nearest_neighbours_A": "2 Ge at 2.59, 2 Ge at 2.61, 1 Ge at 2.84, 1 Ge at 2.89", "height_over_the_clean_slab's_outermost_atom_A": 0.47, "most_displaced_atom_of_the_slab": "Ge, by 0.96 Å, with its neighbours 1 Ge at 2.49, 2 Ge at 2.53 Å", "adatom's_Bader_charge_e": 1.47, "adatom's_Hirshfeld_moment_muB": 0.0, "highest_filled_and_lowest_empty_level_at_the_sampled_k_points_from_the_vacuum_eV": {"r²SCAN+rVV10": [-4.66, -3.89]}, "atoms_around_the_adatom_A": "Zr 0.00 0.00 0.00; Ge -2.44 -0.49 -0.72; Ge 0.49 2.45 -0.71; Ge 2.48 0.43 -0.68; Ge -0.43 -2.48 -0.68; Ge -1.25 1.26 -2.22; Ge 1.34 -1.34 -2.18; Ge 0.05 -0.05 -3.77"}, "rearranged structure": {"energy_over_the_lowest_site_eV": -0.017, "place": "beneath the surface", "nearest_neighbours_A": "1 Ge at 2.72, 1 Ge at 2.73, 1 Ge at 2.75, 1 Ge at 2.77, 2 Ge at 2.93, 2 Ge at 2.99, 1 Ge at 3.16", "height_over_the_clean_slab's_outermost_atom_A": -1.28, "most_displaced_atom_of_the_slab": "Ge, by 0.98 Å, with its neighbours 1 Ge at 2.57, 1 Ge at 2.58, 1 Ge at 2.73 Å", "adatom's_Bader_charge_e": 1.55, "adatom's_Hirshfeld_moment_muB": 0.0, "highest_filled_and_lowest_empty_level_at_the_sampled_k_points_from_the_vacuum_eV": {"r²SCAN+rVV10": [-5.23, -4.53]}, "atoms_around_the_adatom_A": "Zr 0.00 0.00 0.00; Ge 1.73 -1.75 1.16; Ge -1.75 1.74 1.15; Ge -1.51 -1.51 -1.74; Ge 1.50 1.50 -1.79; Ge 2.90 -0.15 -0.43; Ge -0.14 2.90 -0.43; Ge -2.96 0.06 -0.35; Ge 0.05 -2.97 -0.35; Ge -0.01 -0.01 -3.16"}}, "clean_surface": {"band_edges_on_a_Γ_centred_2x2_mesh_from_the_vacuum_eV": {"r²SCAN+rVV10": [-4.95, -4.65], "HSE06+D3(BJ)": [-5.05, -4.41]}, "the_same_at_the_k_points_of_the_adatom's_runs,_which_can_miss_the_edges": {"r²SCAN+rVV10": [-5.0, -4.58], "HSE06+D3(BJ)": [-5.1, -4.34]}}, "free_atom": {"moment_muB": {"r²SCAN+rVV10": 4.0, "rev-vdW-DF2": 2.0, "PBEsol": 4.0, "HSE06+D3(BJ)": 4.0}, "note": "Each is that method's lowest state, while the real atom has 2 unpaired electrons (by ASE's table)."}, "notes_on_the_results": {"doubts": ["The search in r²SCAN+rVV10 ended with a site or path that DFT hadn't converged and that might change a barrier.", "The search in r²SCAN+rVV10 stopped at its limit of paths or time, with rival routes untraced, so a barrier may be too high.", "In r²SCAN+rVV10 a path between sites that is lower than the hop leads down into a rearranged structure, on the corrected potential. It wasn't counted as a hop, so the atom may well sink or react before it hops, and no rates are given.", "The saddle of the hop in the easiest direction lies beneath the surface.", "At the saddle of the hop in the easiest direction an atom far from the adatom has moved by 1.0 Å, so its energy probably depends on the cell's size.", "At the other site 1 an atom far from the adatom has moved by 0.9 Å, so its energy probably depends on the cell's size.", "At the other site 2 an atom far from the adatom has moved by 1.0 Å, so its energy probably depends on the cell's size.", "At the rearranged structure an atom far from the adatom has moved by 0.4 Å, so its energy probably depends on the cell's size.", "In r²SCAN+rVV10, rev-vdW-DF2, PBEsol and HSE06+D3(BJ) the spin differs between a site and its saddle. The barrier assumes that it changes freely, and a crossing of the two states elsewhere on the path could lie higher."]}, "run_times": ["r²SCAN+rVV10 relaxation of a clean slab (72 atoms): 146 s on 16 vCPUs (AMD EPYC).", "search for sites and paths on the learned potential PET-MAD-S v1.6.0 (73 atoms): 326 s on 8 vCPUs (Intel Xeon).", "r²SCAN+rVV10 single points that steer the search in the DFT code, 94 runs (73 atoms): 13 to 42 s each on one H100.", "search for sites and paths on the learned potential PET-MAD-S v1.6.0, corrected to the DFT points so far (73 atoms): 1,855 s on 8 vCPUs (Intel Xeon).", "search for sites and paths on the learned potential PET-MAD-S v1.6.0, corrected to the DFT points so far, 16 runs (73 atoms): 963 to 20,838 s each on 16 vCPUs (AMD EPYC, Intel Xeon).", "r²SCAN+rVV10 points that settle a minimum, and its search for lower states, in the DFT code, 11 runs (73 atoms): 31 to 75 s each on one H100.", "r²SCAN+rVV10 points that settle a saddle, and its search for lower states, in the DFT code, 20 runs (73 atoms): 35 to 164 s each on one H100.", "r²SCAN+rVV10 single point of a clean slab, with the search for lower states, in the DFT code (72 atoms): 133 s on 16 vCPUs (AMD EPYC).", "r²SCAN+rVV10 states of a free atom in the DFT code (1 atoms): 112 s on 8 vCPUs (AMD EPYC).", "r²SCAN+rVV10 single point of a clean slab, for its band edges, in the DFT code (72 atoms): 8 s on one H100.", "r²SCAN+rVV10 single points for the adatom's vibrations in the DFT code, 3 runs (73 atoms): 17 to 67 s each on one H100.", "rev-vdW-DF2 relaxation of a clean slab, 2 runs (72 atoms): 37 to 147 s each on 16 vCPUs (AMD EPYC).", "rev-vdW-DF2 single point of a clean slab, with the search for lower states, in the DFT code (72 atoms): 95 s on 16 vCPUs (AMD EPYC).", "rev-vdW-DF2 states of a free atom in the DFT code (1 atoms): 83 s on 8 vCPUs (AMD EPYC).", "rev-vdW-DF2 points that settle a minimum, and its search for lower states, in the DFT code, 3 runs (73 atoms): 31 to 37 s each on one H100.", "rev-vdW-DF2 points that settle a saddle, and its search for lower states, in the DFT code, 2 runs (73 atoms): 39 to 54 s each on one H100.", "PBEsol relaxation of a clean slab, 2 runs (72 atoms): 24 to 127 s each on 16 vCPUs (AMD EPYC).", "PBEsol single point of a clean slab, with the search for lower states, in the DFT code (72 atoms): 81 s on 16 vCPUs (AMD EPYC).", "PBEsol states of a free atom in the DFT code (1 atoms): 55 s on 8 vCPUs (AMD EPYC).", "PBEsol points that settle a minimum, and its search for lower states, in the DFT code, 3 runs (73 atoms): 29 to 37 s each on one H100.", "PBEsol points that settle a saddle, and its search for lower states, in the DFT code, 2 runs (73 atoms): 41 to 58 s each on one H100.", "HSE06+D3(BJ) single point of a clean slab, with the search for lower states, in the DFT code (72 atoms): 41 s on one H200.", "HSE06+D3(BJ) states of a free atom in the DFT code (1 atoms): 553 s on 8 vCPUs (Intel Xeon).", "HSE06+D3(BJ) single point of a clean slab, for its band edges, in the DFT code (72 atoms): 12 s on one H200.", "HSE06+D3(BJ) single points, with the search for lower states, in the DFT code (73 atoms): 127 s on one H100."]}